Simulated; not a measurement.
{"series": "Capture at the levels of Cu_Ge in rutile GeO₂", "what_changes": "the charge", "about": "These values are gathered from the members' own records, and the series may have further members that aren't given here. A pair of members is compared in the methods that have both. The methods disagree on it if two put it in opposite orders, each by more than any stated margin, and it's otherwise too close to tell if one is within that margin. Signs are counted likewise. A percentage is null where the mean size is within the margin. Agreement between methods doesn't show that they're right.", "quantities": [{"quantity": "the level above the valence band, in eV", "methods_and_checks": ["DFT, in supercells of 120 to 224 sites, with the screened hybrid HSE06, r²SCAN with 1/ε∞ of exact exchange (DD-r²SCAN), the middle-range hybrid HISS and plain r²SCAN. Each has its own band edges and its own curves, along the line between the two charges' minima. A small v is a vacancy. HSE06's levels passed their lab check, missing 55 measured ones, mostly in Si, Ge and GaN, by 0.13 eV on average (10% of the gap), while HISS's and r²SCAN's failed it. HSE06's differences within a host missed by 0.14 eV, nearly their own mean size, its only three in oxides were about 0.4 eV too shallow, and no gate oxide or silicon nitride was checked."], "members": [{"member": "(+1/0)", "HSE06": 0.06, "DD-r²SCAN": 0.73}, {"member": "(0/-1)", "HSE06": 0.35, "DD-r²SCAN": 1.02, "HISS": 0.97}, {"member": "(-1/-2)", "HSE06": 2.47, "DD-r²SCAN": 3.06, "HISS": 2.76, "r²SCAN": 2.13}]}, {"quantity": "the mean of the two charges' relaxation energies, in eV", "methods_and_checks": ["DFT, in supercells of 120 to 224 sites, with the screened hybrid HSE06, r²SCAN with 1/ε∞ of exact exchange (DD-r²SCAN), the middle-range hybrid HISS and plain r²SCAN. Each has its own band edges and its own curves, along the line between the two charges' minima. A small v is a vacancy. These missed their lab check: 20 in HSE06, mostly in GaN, were too large by 0.17 eV on average (53% of their mean), as an offset and not a factor, though changes within a host were good to 28%."], "members": [{"member": "(+1/0)", "note": "HSE06's and DD-r²SCAN's rest on an extended curve.", "HSE06": 1.04, "DD-r²SCAN": 1.22, "HISS": 1.28}, {"member": "(0/-1)", "note": "HSE06's and DD-r²SCAN's rest on an extended curve.", "HSE06": 1.03, "DD-r²SCAN": 1.22, "HISS": 1.29}, {"member": "(-1/-2)", "DD-r²SCAN": 0.94, "HISS": 0.96, "r²SCAN": 0.75}]}, {"quantity": "the classical barrier to capturing an electron, in eV, where the level is in the gap and the curves give one under 2.5", "methods_and_checks": ["DFT, in supercells of 120 to 224 sites, with the screened hybrid HSE06, r²SCAN with 1/ε∞ of exact exchange (DD-r²SCAN), the middle-range hybrid HISS and plain r²SCAN. Each has its own band edges and its own curves, along the line between the two charges' minima. A small v is a vacancy. These missed their lab check: half of 16 in HSE06 were 0.12 to 2.3 eV where the measured activation energy is under 0.09, so a high one doesn't show that the real capture is slow."], "members": [{"member": "(+1/0)", "note": "HSE06's rests on an extended curve."}, {"member": "(0/-1)"}, {"member": "(-1/-2)", "note": "DD-r²SCAN's and HISS's rest on an extended curve.", "HSE06": 0.05, "r²SCAN": 0.05}]}, {"quantity": "the classical barrier to capturing a hole, in eV, where the level is in the gap and the curves give one under 2.5", "methods_and_checks": ["DFT, in supercells of 120 to 224 sites, with the screened hybrid HSE06, r²SCAN with 1/ε∞ of exact exchange (DD-r²SCAN), the middle-range hybrid HISS and plain r²SCAN. Each has its own band edges and its own curves, along the line between the two charges' minima. A small v is a vacancy. These missed their lab check: half of 16 in HSE06 were 0.12 to 2.3 eV where the measured activation energy is under 0.09, so a high one doesn't show that the real capture is slow."], "members": [{"member": "(+1/0)", "note": "HSE06's and DD-r²SCAN's rest on an extended curve.", "DD-r²SCAN": 0.05, "HISS": 0.08}, {"member": "(0/-1)", "note": "HSE06's, DD-r²SCAN's and HISS's rest on an extended curve.", "DD-r²SCAN": 0.01, "HISS": 0.02}, {"member": "(-1/-2)"}]}]}